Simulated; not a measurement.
{"formula": "SrPtO3", "space_group": "Pnma", "property": "spin–orbit splittings at the band edges", "method": {"name": "r²SCAN with spin–orbit coupling", "program": "dft", "known_error": "In our tests on 11 semiconductors with no atom heavier than tellurium, r²SCAN's split-off energies were typically 5% under the measured ones (in Carrier and Wei, arXiv:cond-mat/0403409), while its gaps are usually too narrow, and its spin splittings have had only one test against measurement (Sakano et al., arXiv:1205.3005)."}, "notes": ["The bands, and so the gap, were made self-consistent with spin–orbit coupling, with no atom moved.", "The crystal has an inversion, which with time reversal keeps every level twofold, so no band's spins are split.", "Coordinates of k are in the reciprocal axes of the conventional cell."], "caution": "The crystal's structure or ground state is in some doubt; see the notes after the results.", "structure": {"cell": {"a": 5.634, "b": 7.925, "c": 5.603}, "sites": [["Sr", "4c", 0.0495, 0.25, 0.4897], ["Pt", "4a", 0, 0, 0], ["O", "4c", 0.4879, 0.25, 0.586], ["O", "8d", 0.2034, 0.543, 0.702]], "relaxed_in": "r²SCAN", "starting_structure": "a calculated one from the Open Quantum Materials Database"}, "values": {"r²SCAN_gap_without_the_coupling_eV": 0.69, "r²SCAN_gap_with_the_coupling_eV": 0.61, "valence_top_at": "near k = (0, 0, 0.25)", "conduction_bottom_at": "Γ", "valence_spin_splitting_meV": 0, "valence_spin_splitting_coefficient_α_eV_Å": 0, "conduction_spin_splitting_meV": 0, "conduction_spin_splitting_coefficient_α_eV_Å": 0}, "ground_state": {"method": "r²SCAN", "program": "dft", "energy_above_hull_meV_per_atom": 59, "magnetic_order": "none"}, "notes_on_the_results": {"notes": ["Without the coupling, the valence edge at Γ has three levels within 190 meV. With it, the second pair of levels there lies 106 meV lower than the first, and the third 230 meV lower. The closest fit to one threefold level has a split-off energy of 122 meV. That doesn't count as a value, since without the coupling another level lies 452 meV lower, and the coupling here may be strong enough to mingle the two.", "Without the coupling, the conduction edge isn't a threefold level that lies clear of the other bands, so it gets no split-off energy.", "The remaining notes are on the crystal's structure and ground state.", "The crystal lies 59 meV per atom above another structure of this formula, one built by analogy with a form of CaPtO₃, in space group Cmcm.", "In our tests on compounds of Rh, Ir, Pd, Pt or Au with oxygen or a halogen, so narrow a gap in r²SCAN was typically 45 to 65% narrower than HSE06's, which may itself be too wide."]}, "run_times": {"this_property": ["r²SCAN+SOC single point with band energies (20 atoms, 72 k-points, with a search for the band edges over many further k-points): 14 s on 16 vCPUs (AMD EPYC)."]}}